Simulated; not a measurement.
{"formula": "Hf2ON2", "space_group": "P1", "property": "refractive index and optical absorption", "method": {"name": "r²SCAN by independent particles, moved to HSE06's gap, without excitons, local fields, phonons or spin–orbit coupling", "program": "dft", "known_error": "In our tests on 54 crystals with direct gaps over 1.2 eV, it missed the refractive index measured below the gap by 3% on average, while Abbe numbers were about a quarter too high, and absorption near the edge was often only half the measured."}, "notes": ["The onsets share the error of HSE06's gap. In our tests on 150 semiconductors to which it gave 1 to 4 eV, HSE06 missed the measured gap by 0.3 eV on average, and was up to about 1 eV too narrow in ionic ones.", "The remaining notes are on the crystal's structure and ground state.", "The gap in r²SCAN is typically 20 to 30% too narrow, by our tests."], "caution": "The crystal's structure or ground state is in some doubt; see the notes after the results.", "values": {"refractive_index_at_long_wavelengths": 2.48, "electronic_permittivity": 6.14, "refractive_index_at_589_nm": 2.58, "refractive_index_at_589_nm_by_polarisation": {"at 52° from a": 2.56, "at 33° from c": 2.57, "at 33° from b": 2.6}, "birefringence_at_long_wavelengths": 0.032, "birefringence_at_589_nm": 0.037, "abbe_number": 20, "onset_of_direct_absorption_at_1_per_μm_eV": 3.61, "onset_above_band_gap_eV": 0.48, "onset_of_direct_absorption_at_10_per_μm_eV": 4.16, "direct_absorption_at_589_nm_per_μm": 0, "efficiency_of_an_ideal_solar_cell_0.5_μm_thick_by_direct_absorption_percent": 1.3}, "structure": {"cell": {"a": 8.679, "b": 8.693, "c": 8.723, "alpha": 109.59, "beta": 109.35, "gamma": 109.24}, "sites": [["Hf", "1a", 0, 0, 0], ["Hf", "1a", 0.0007, 0.4929, 0.5007], ["Hf", "1a", 0.0422, 0.7171, 0.2503], ["Hf", "1a", 0.2204, 0.188, 0.4653], ["Hf", "1a", 0.2504, 0.4767, 0.228], ["Hf", "1a", 0.2499, 0.9562, 0.7151], ["Hf", "1a", 0.2829, 0.7525, 0.9648], ["Hf", "1a", 0.4569, 0.2111, 0.1821], ["Hf", "1a", 0.4928, 0.9332, 0.4318], ["Hf", "1a", 0.4974, 0.4402, 0.9232], ["Hf", "1a", 0.5357, 0.7182, 0.7518], ["Hf", "1a", 0.7124, 0.6801, 0.4741], ["Hf", "1a", 0.7393, 0.9707, 0.2098], ["Hf", "1a", 0.7482, 0.4631, 0.7028], ["Hf", "1a", 0.784, 0.2472, 0.9653], ["Hf", "1a", 0.9621, 0.2234, 0.6799], ["O", "1a", 0.0249, 0.227, 0.942], ["O", "1a", 0.2169, 0.2108, 0.7414], ["O", "1a", 0.4831, 0.4719, 0.176], ["O", "1a", 0.5214, 0.1984, 0.9506], ["O", "1a", 0.7646, 0.9284, 0.452], ["O", "1a", 0.7784, 0.5162, 0.9937], ["O", "1a", 0.9698, 0.9106, 0.193], ["O", "1a", 0.9775, 0.7495, 0.483], ["N", "1a", 0.007, 0.4568, 0.247], ["N", "1a", 0.0215, 0.4979, 0.7625], ["N", "1a", 0.2052, 0.9592, 0.9395], ["N", "1a", 0.2321, 0.6912, 0.1672], ["N", "1a", 0.2574, 0.2376, 0.2597], ["N", "1a", 0.2822, 0.7285, 0.6997], ["N", "1a", 0.2874, 0.9777, 0.4871], ["N", "1a", 0.4754, 0.4303, 0.6729], ["N", "1a", 0.4776, 0.7033, 0.4839], ["N", "1a", 0.5142, 0.6952, 0.9944], ["N", "1a", 0.5246, 0.0161, 0.2318], ["N", "1a", 0.707, 0.1922, 0.6863], ["N", "1a", 0.7158, 0.4254, 0.4412], ["N", "1a", 0.7399, 0.0072, 0.9816], ["N", "1a", 0.7973, 0.7402, 0.7496], ["N", "1a", 0.9897, 0.2338, 0.4456]], "relaxed_in": "r²SCAN", "starting_structure": "a calculated one from the Materials Project"}, "ground_state": {"method": "r²SCAN", "program": "dft", "energy_above_hull_meV_per_atom": 6, "magnetic_order": "none"}, "notes_on_the_results": {"notes": ["Every transition is moved up by 0.73 eV, which makes the least direct gap 3.18 eV, as in HSE06. The band gap in HSE06 is 3.13 eV, and without phonons nothing is absorbed between the two.", "The transition across r²SCAN's least direct gap, at Γ, is weak: its Kane energy 2|p|²/m is 0.11 eV, as a mean over polarisations. The first transition at that point whose mean Kane energy is 1 eV or more lies 1.49 eV higher.", "Direct absorption that is under 1 per μm, but can still matter in a thick piece, begins at the least direct gap of 3.18 eV.", "Some polarisation reaches 1 per μm at 3.42 eV, and at 3.75 eV all of them do, a spread of 0.33 eV. The first polarisation lies at 43° from a and the last at 35° from b, 76° apart.", "Up to 10 eV, the mean ε₂, smoothed by 0.1 eV, has peaks of 7.2 at 5.7 eV and 7.0 at 7.1 eV.", "Sunlight (AM1.5G) offers 1.2 mA/cm² above the band gap of 3.13 eV, of which a film 500 nm thick on a mirror, with no reflection at its front, absorbs 0.5 by direct transitions. With only the radiative loss of a perfect absorber with that gap, a film's efficiency would be 1.3%.", "The remaining notes are on the crystal's structure and ground state.", "The crystal lies 6 meV per atom above another structure of this formula, one from the Materials Project in space group P1 too but with its atoms arranged differently."]}, "run_times": {"this_property": ["HSE06 single point with band energies (40 atoms, 3×3×3 k-mesh, bands at 8 k-points): 2.8 min on 32 vCPUs (Intel Xeon).", "r²SCAN single point with independent-particle optics (40 atoms, 48 k-points, 464 bands, k·p interpolation between the k-points): 5.2 min on 16 vCPUs (Intel Xeon).", "r²SCAN single point with independent-particle optics (40 atoms, 48 k-points, 1 k-point for the optics, 135 empty bands): 65 s on 16 vCPUs (AMD EPYC).", "Together these used 3.2 vCPU-hours."]}}